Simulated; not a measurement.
{"formula": "NaSrBiSe3", "space_group": "P2_1/m", "property": "refractive index and optical absorption", "method": {"name": "r²SCAN with spin–orbit coupling, by independent particles, with the shift that would give HSE06's gap without the coupling, and without excitons, local fields or phonons", "program": "dft", "known_error": "In our tests it missed 15 measured gaps of compounds of Tl, Pb or Bi by 0.4 eV on average, mostly too low, and eight refractive indices were 4% too high."}, "notes": ["Each transition is smeared by 0.1 eV, which limits how well an onset is placed.", "The remaining notes are on the crystal's structure and ground state.", "Without spin–orbit coupling, the gap in r²SCAN+rVV10 of a compound of Pb, Bi or Po can be far wider than the real one, as it is in PbTe and Bi₂Te₃.", "With spin–orbit coupling a gap in r²SCAN+rVV10 is usually too narrow, so it needn't be nearer the real one than the gap without."], "caution": "Some of these results are doubtful; see the notes after them.", "values": {"refractive_index_at_long_wavelengths": 2.86, "electronic_permittivity": 8.17, "refractive_index_at_589_nm": 3.6, "refractive_index_at_589_nm_by_polarisation": {"at 22° from a": 3.34, "at 22° from c": 3.45, "along b": 3.99}, "birefringence_at_long_wavelengths": 0.188, "birefringence_at_589_nm": 0.651, "abbe_number": null, "onset_of_direct_absorption_at_1_per_μm_eV": 1.81, "onset_above_band_gap_eV": 0.16, "onset_of_direct_absorption_at_10_per_μm_eV": 2.13, "direct_absorption_at_589_nm_per_μm": 9.0, "efficiency_of_an_ideal_solar_cell_0.5_μm_thick_by_direct_absorption_percent": 23.9}, "structure": {"cell": {"a": 7.483, "b": 4.271, "c": 10.503, "beta": 89.98}, "sites": [["Na", "2e", 0.2501, 0.25, 0.0028], ["Sr", "2e", 0.5842, 0.25, 0.3274], ["Bi", "2e", 0.905, 0.25, 0.6841], ["Se", "2e", 0.2424, 0.25, 0.4951], ["Se", "2e", 0.5979, 0.25, 0.8341], ["Se", "2e", 0.93, 0.25, 0.1703]], "relaxed_in": "r²SCAN+rVV10", "starting_structure": "a calculated one from the Alexandria database"}, "ground_state": {"method": "r²SCAN+rVV10", "program": "dft", "energy_above_hull_meV_per_atom": 27, "magnetic_order": "none"}, "notes_on_the_results": {"notes": ["Every transition is moved up by 0.29 eV, which without the coupling would make the least direct gap 2.35 eV, as in HSE06. The coupling narrows r²SCAN's least direct gap by 0.57 eV, to 1.49 eV, which the shift makes 1.78 eV. It narrows r²SCAN's band gap by 0.56 eV, and the same change turns the 2.21 eV in HSE06 into 1.66 eV.", "The absorption at 589 nm is rough: near that height above the edge, a sum on this k-mesh without the coupling is up to 30% off the converged absorption. The absorption that is given below without the coupling is the converged one.", "The polarisations' onsets lie close together: their spread, from where one reaches 1 per μm to where all do, is 0.04 eV.", "Up to 9 eV, the mean ε₂, smoothed by 0.1 eV, has peaks of 9.8 at 3.2 eV and 11 at 4.8 eV.", "Light of 589 nm lies above the direct gap, so the index there is the real part of a complex one, which we haven't tested and which can change fast with the wavelength. The mean index rises by 0.1980 from 656 to 486 nm, for an Abbe number of 13.1, which doesn't count, since the crystal absorbs at or near those wavelengths.", "Sunlight (AM1.5G) offers 23.9 mA/cm² above the band gap of 1.66 eV, of which a film 500 nm thick on a mirror, with no reflection at its front, absorbs 19.2 by direct transitions. With only the radiative loss of a perfect absorber with that gap, a film's efficiency would be 23.9%.", "Without the coupling, by the same functional and shift, absorption would reach 1 per μm at 2.44 eV, which is 0.23 eV above its band gap of 2.21 eV; the spread between polarisations would be 0.26 eV; the index at 589 nm would be 3.11; a film's efficiency would be 12.7%."]}, "run_times": {"this_property": ["r²SCAN single point, 2 runs (12 atoms): 12 s (30 k-points) and 38 s (120 k-points) on 4 vCPUs.", "r²SCAN single point with band energies (12 atoms, 30 k-points, bands at 69 k-points): 17 s on 16 vCPUs (Intel Xeon).", "r²SCAN single point with band energies, 2 runs (12 atoms, 30 k-points): 13 s (bands at 9 k-points) and 20 s (bands at 37 k-points) on 4 vCPUs (AMD EPYC).", "HSE06 single point with band energies (12 atoms, 30 k-points, bands at 6 k-points): 49 s on 16 vCPUs (Intel Xeon).", "r²SCAN+SOC single point with band energies (12 atoms, 30 k-points, with a search for the band edges over many further k-points): 27 s on 16 vCPUs (Intel Xeon).", "r²SCAN+SOC single point with independent-particle optics (12 atoms, 96 k-points, 768-point k-mesh for the optics, 304 bands): 13 min on 16 vCPUs (Intel Xeon).", "r²SCAN single point with independent-particle optics (12 atoms, 96 k-points, 768-point k-mesh for the optics, 152 bands): 96 s on 16 vCPUs (Intel Xeon).", "r²SCAN single point with independent-particle optics (12 atoms, 48 k-points, 24-point k-mesh for the optics, 152 bands, k·p interpolation between the k-points): 57 s on 4 vCPUs (AMD EPYC).", "Together these used 4.6 vCPU-hours."]}}